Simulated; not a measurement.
{"formula": "Y2C3", "space_group": "I-43d", "property": "surface energy and work function", "of": {"face": "(1 1 0)", "terminations": ["2 C, with C at 0.26 Å beneath it as cut", "C, with Y at 0.61 Å beneath it as cut"]}, "method": {"name": "r²SCAN on a slab", "program": "dft", "known_error": "In our r²SCAN tests, work functions were 0.2 eV too low on average and up to 0.7 (37 faces of 16 crystals), and five elements' mean surface energies within 21% of measurement; compounds' are untested."}, "notes": ["The surface stress is rough: in our test on one face of a metal, it went from 0.8 to 1.9 N/m with the mesh and the thickness.", "The cut breaks 33.3 Y–C (2.51 to 2.82 Å) and 12.5 Y–Y (3.40 to 3.57 Å) bonds per nm², for the two new faces together.", "The slab's two sides differ, so its energy and stress are their means, and any pair of numbers is in the order of the terminations.", "The slab is bare and stoichiometric. A learned potential (PET-OMat) chose its cut and starting positions, from which r²SCAN relaxed it, with its middle held. A reconstruction may have been missed, and no other thickness was tried."], "structure": {"cell": {"a": 8.243}, "sites": [["Y", "16c", 0.0501, 0.0501, 0.0501], ["C", "24d", 0.2944, 0, 0.25]], "relaxed_in": "r²SCAN", "starting_structure": "a calculated one from the Materials Project", "slab": {"atoms": 40, "thickness_A": 11.7, "surface_cell": {"a": 7.14, "b": 7.14, "gamma": 109.5}}}, "values": {"mean_surface_energy_J_per_m2": 1.1, "work_function_eV": [3.69, 3.28], "mean_tensile_surface_stress_averaged_over_directions_N_per_m": -0.6, "outer_atoms_move_out_from_slab_middle_A": [{"C": -0.2}, {"C": -0.63}]}, "ground_state": {"method": "r²SCAN", "program": "dft", "energy_above_hull_meV_per_atom": 70, "magnetic_order": "none"}, "notes_on_the_results": {"notes": ["Another cut of this face gives 1.11 J/m², as the mean of its two sides."]}, "run_times": {"this_property": ["The learned potential PET-OMat, screening and relaxations of candidate slabs, 4 runs: from 1.9 min (at most 112 atoms, 1 face) to 8.1 min (at most 112 atoms, 6 faces) on 16 vCPUs, summing to 19 min.", "r²SCAN relaxation in a fixed cell, 6 runs (cell with vacuum): from 10 min (40 atoms, 36 k-points, 8 steps) to 65 min (80 atoms, 24 k-points, 15 steps) on 16 vCPUs, summing to 2.6 h.", "r²SCAN single point, 10 runs: from 38 s (20 atoms, 768 k-points) to 12 min (80 atoms, 32 k-points, cell with vacuum) on 16 vCPUs, summing to 39 min.", "Together these used 57 vCPU-hours.", "These runs were for 6 cuts of its faces together."]}}